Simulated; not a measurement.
{"material": "Os(0001) on TiO₂-ended BaTiO₃(001) (cubic perovskite structure)", "family": "metal films on oxides and halides", "design": {"metal": "Os(0001)", "substrate": "BaTiO3(001):TiO2"}, "interface": "Os(0001) on TiO₂-ended BaTiO₃(001) (cubic perovskite structure)", "metal_structure": "hcp", "model": "A clean film on a clean face, at 0 K. It is strained to a common cell with at least six of its atoms to a layer, and never to a smaller one or a multiple of that, even where the two lattices match, so it usually meets the face at many different sites. The work of adhesion is the work to part them, or twice the metal's surface energy if that is less. The contact angle follows from it by the Young–Dupré equation.", "method": "r²SCAN+rVV10 with PAW at 450 eV, in the DFT code. The learned potential PET-MAD searched for the face's reconstruction and the film's placing, and DFT relaxed the lowest that it found, with the ceramic's lower half held and the film's outer layers rigid. There is no dipole correction. Each material's crystal and surface energy, and an insulator's band edges, were calculated once beforehand, and aren't among this design's timed runs.", "check_against_measurements": {"summary": "The work of adhesion was compared with published wetting, mostly read at second hand (Harding 1970, Ogino 1973, Li 1992, Gladkikh 2015, and others). Nearly all is of liquid drops, whose works were divided by 0.78, the median ratio of the liquids' measured tensions to the calculated surface energies. On 46 pairs, changes were 0.73 J/m² off, against 0.84 for predicting none, but changes of substrate alone were no better than predicting none, and Fe, Co and Ni on silica came out about 1 J/m² too low. So the least change is supported only for a change of metal. A single contact angle, fitted to all pairs, does better, at 0.60. Pairs that reacted in the laboratory were left out, though some are allowed here, such as Ti on MgO. The angle was not scored, and the height and the barrier are unchecked. Three pairs that were found later, on Y₂O₃ and BaTiO₃, were missed by 0.4 to 0.6 J/m², and leave those figures nearly as they are. Only 16 of the listed crystals were compared, so the rest are unchecked, as are films of Sb, Bi and compounds.", "properties": {"work of adhesion": {"bar": "missed, with an error in a change of 0.73 J/m² where at most 0.45 was allowed, and 73% of signs right where 80% were needed", "least_change_taken_as_resolved": "0.8 J/m²"}}, "failed": {"a work of adhesion's change between two substrates": "an error in a change of 0.68 J/m², against a bar of 0.45 and 0.60 for predicting no change"}}, "warnings": ["A barrier below about 1 eV may be no barrier at all, since r²SCAN's Fermi level stops near its own conduction edge, which lies up to 0.8 eV below HSE06's.", "There is no Hubbard U, and no spin unless the metal is a magnet, so electrons that pass to the oxide's cations are poorly described."], "work_of_adhesion_J_per_m2": 2.03, "work_to_part_J_per_m2": 2.03, "work_to_part_before_sides_relax_J_per_m2": 2.9, "work_to_part_by_PET_MAD_J_per_m2": 1.52, "given_back_as_sides_relax_J_per_m2": {"film": 0.24, "ceramic": 0.63}, "contact_angle_degrees": 116, "metal_surface_energy_J_per_m2": 3.64, "ceramic_surface_energy_mean_of_both_faces_J_per_m2": 1.28, "first_layer_above_highest_ceramic_atom_angstrom": 2.06, "first_layer_to_nearest_ceramic_atom": {"Os–Ba": {"least_angstrom": 4.34, "mean_angstrom": 4.54, "film_atoms": 12, "film_atoms_near_the_least": 10, "near_means_within_angstrom": 0.35}, "Os–O": {"least_angstrom": 2.13, "mean_angstrom": 2.29, "film_atoms": 12, "film_atoms_near_the_least": 10, "near_means_within_angstrom": 0.35}, "Os–Ti": {"least_angstrom": 2.44, "mean_angstrom": 2.79, "film_atoms": 12, "film_atoms_near_the_least": 6, "near_means_within_angstrom": 0.35}}, "in_the_top_angstrom_of_a_cell_of_the_bare_face": "2 O and 1 Ti", "area_angstrom2": 79.3, "film_principal_strains": [0.0314, -0.0076], "angle_as_laid_between_film_shortest_in_plane_bond_and_face_shortest_repeat_degrees": 14.0, "k_mesh": [5, 2, 1], "electron_barrier_with_HSE06_edges_eV": 0.09, "ceramic_HSE06_gap_on_its_mesh_eV": 3.25, "barrier_range_over_the_middle_atoms_eV": 0.44, "barrier_definition": "The bulk's HSE06 conduction edge, lined up on the electrostatic potential at the slab's middle atoms, less the slab's r²SCAN+rVV10 Fermi level. The range is the span of those atoms' line-ups. That span is between single sites of a thin, relaxed slab, and isn't the mean's error. In 173 test designs the innermost atoms alone moved the mean by at most about 0.25 eV.", "bulk_HSE06_and_r2SCAN_edges_seconds_on_16_CPUs": 14, "structure_relaxed_by_PET_MAD": {"cell_angstrom": [[3.982, 3.982, 0.0], [-7.965, 11.947, 0.0], [0.0, 0.0, 29.654]], "elements": ["Ba", "Ba", "Ba", "Ba", "Ba", "O", "O", "O", "O", "O", "Ti", "Ti", "Ti", "Ti", "Ti", "O", "O", "O", "O", "O", "O", "O", "O", "O", "O", "Ba", "Ba", "Ba", "Ba", "Ba", "O", "O", "O", "O", "O", "Ti", "Ti", "Ti", "Ti", "Ti", "O", "O", "O", "O", "O", "O", "O", "O", "O", "O", "Ba", "Ba", "Ba", "Ba", "Ba", "O", "O", "O", "O", "O", "Ti", "Ti", "Ti", "Ti", "Ti", "O", "O", "O", "O", "O", "O", "O", "O", "O", "O", "Os", "Os", "Os", "Os", "Os", "Os", "Os", "Os", "Os", "Os", "Os", "Os", "Os", "Os", "Os", "Os", "Os", "Os", "Os", "Os", "Os", "Os", "Os", "Os", "Os", "Os", "Os", "Os", "Os", "Os", "Os", "Os", "Os", "Os", "Os", "Os", "Os", "Os", "Os", "Os", "Os", "Os", "Os", "Os", "Os", "Os", "Os", "Os"], "positions_angstrom": [[-3.976, 7.972, 5.522], [-3.976, 11.954, 5.522], [0.006, 0.007, 5.522], [0.006, 3.989, 5.522], [0.006, 7.972, 5.522], [-1.995, 9.952, 5.5], [-5.978, 9.952, 5.5], [1.987, 1.987, 5.5], [1.987, 5.97, 5.5], [-1.995, 5.97, 5.5], [-1.978, 9.97, 7.386], [-5.96, 9.97, 7.386], [2.004, 2.006, 7.386], [2.004, 5.988, 7.386], [-1.978, 5.988, 7.386], [-3.99, 9.952, 7.413], [-3.99, 13.934, 7.413], [-0.008, 1.987, 7.413], [-0.008, 5.969, 7.413], [-0.008, 9.952, 7.413], [-1.995, 7.957, 7.413], [-1.995, 11.939, 7.413], [-5.978, 11.939, 7.413], [1.987, 3.974, 7.413], [-1.995, 3.974, 7.413], [-3.982, 7.965, 9.457], [-3.982, 11.947, 9.457], [0.0, 0.0, 9.457], [0.0, 3.982, 9.457], [0.0, 7.965, 9.457], [-1.991, 9.956, 9.457], [-5.974, 9.956, 9.457], [1.991, 1.991, 9.457], [1.991, 5.974, 9.457], [-1.991, 5.974, 9.457], [-2.047, 9.909, 11.392], [-6.043, 9.886, 11.405], [1.965, 1.948, 11.374], [1.953, 5.929, 11.379], [-2.034, 5.934, 11.395], [-3.945, 9.959, 11.496], [-3.947, 13.945, 11.441], [0.052, 2.034, 11.437], [0.041, 5.993, 11.439], [-3.949, 6.016, 11.496], [-1.969, 8.016, 11.483], [-1.977, 11.972, 11.489], [-5.957, 11.987, 11.465], [2.035, 4.032, 11.436], [-1.981, 4.036, 11.444], [-3.987, 7.944, 13.509], [-4.048, 11.866, 13.494], [-7.936, 12.007, 13.385], [0.018, 3.982, 13.365], [0.042, 7.946, 13.401], [-2.037, 9.942, 13.608], [-6.04, 9.961, 13.507], [2.028, 2.063, 13.471], [2.021, 6.004, 13.459], [-1.925, 5.992, 13.496], [-1.818, 9.769, 15.53], [-6.165, 9.868, 15.452], [-5.943, 14.092, 15.399], [2.053, 5.946, 15.43], [-1.81, 5.896, 15.453], [-4.325, 9.978, 15.713], [-4.014, 14.531, 15.56], [-0.034, 1.834, 15.531], [0.144, 6.322, 15.555], [0.062, 9.649, 15.546], [-2.124, 7.876, 15.6], [-2.389, 11.988, 15.631], [-5.796, 12.267, 15.63], [1.645, 4.064, 15.526], [-1.564, 4.042, 15.537], [0.928, 16.267, 17.731], [-0.974, 14.291, 17.727], [1.508, 13.669, 17.925], [-0.52, 11.646, 17.872], [2.108, 11.123, 17.722], [4.654, 10.356, 17.65], [0.19, 9.122, 17.689], [2.731, 8.242, 17.638], [5.5, 7.762, 17.647], [3.625, 5.718, 17.632], [-1.842, 16.764, 17.671], [-3.859, 14.887, 17.655], [-0.684, 15.861, 19.832], [-2.689, 13.878, 19.792], [-0.07, 13.184, 19.924], [1.952, 15.221, 19.905], [0.649, 10.538, 19.844], [3.244, 9.849, 19.795], [2.679, 12.535, 19.893], [1.277, 7.874, 19.771], [3.959, 7.234, 19.764], [5.949, 9.244, 19.763], [-3.377, 16.489, 19.78], [-1.39, 18.484, 19.761], [0.843, 16.299, 21.998], [-1.148, 14.308, 21.998], [1.507, 13.644, 21.998], [-0.484, 11.653, 21.998], [2.171, 10.99, 21.998], [4.826, 10.326, 21.998], [0.18, 8.998, 21.998], [2.834, 8.335, 21.998], [5.489, 7.671, 21.998], [3.498, 5.68, 21.998], [-1.812, 16.963, 21.998], [-3.803, 14.972, 21.998], [-0.706, 15.857, 24.154], [-2.697, 13.866, 24.154], [-0.042, 13.202, 24.154], [1.95, 15.193, 24.154], [0.622, 10.547, 24.154], [3.277, 9.883, 24.154], [2.613, 12.538, 24.154], [1.286, 7.892, 24.154], [3.941, 7.228, 24.154], [5.932, 9.22, 24.154], [-3.36, 16.521, 24.154], [-1.369, 18.512, 24.154]]}, "structure_relaxed_by_DFT": {"cell_angstrom": [[3.982, 3.982, 0.0], [-7.965, 11.947, 0.0], [0.0, 0.0, 29.654]], "elements": ["Ba", "Ba", "Ba", "Ba", "Ba", "O", "O", "O", "O", "O", "Ti", "Ti", "Ti", "Ti", "Ti", "O", "O", "O", "O", "O", "O", "O", "O", "O", "O", "Ba", "Ba", "Ba", "Ba", "Ba", "O", "O", "O", "O", "O", "Ti", "Ti", "Ti", "Ti", "Ti", "O", "O", "O", "O", "O", "O", "O", "O", "O", "O", "Ba", "Ba", "Ba", "Ba", "Ba", "O", "O", "O", "O", "O", "Ti", "Ti", "Ti", "Ti", "Ti", "O", "O", "O", "O", "O", "O", "O", "O", "O", "O", "Os", "Os", "Os", "Os", "Os", "Os", "Os", "Os", "Os", "Os", "Os", "Os", "Os", "Os", "Os", "Os", "Os", "Os", "Os", "Os", "Os", "Os", "Os", "Os", "Os", "Os", "Os", "Os", "Os", "Os", "Os", "Os", "Os", "Os", "Os", "Os", "Os", "Os", "Os", "Os", "Os", "Os", "Os", "Os", "Os", "Os", "Os", "Os"], "positions_angstrom": [[-3.976, 7.972, 5.522], [-3.976, 11.954, 5.522], [0.006, 0.007, 5.522], [0.006, 3.989, 5.522], [0.006, 7.972, 5.522], [-1.995, 9.952, 5.5], [-5.978, 9.952, 5.5], [1.987, 1.987, 5.5], [1.987, 5.97, 5.5], [-1.995, 5.97, 5.5], [-1.978, 9.97, 7.386], [-5.96, 9.97, 7.386], [2.004, 2.006, 7.386], [2.004, 5.988, 7.386], [-1.978, 5.988, 7.386], [-3.99, 9.952, 7.413], [-3.99, 13.934, 7.413], [-0.008, 1.987, 7.413], [-0.008, 5.969, 7.413], [-0.008, 9.952, 7.413], [-1.995, 7.957, 7.413], [-1.995, 11.939, 7.413], [-5.978, 11.939, 7.413], [1.987, 3.974, 7.413], [-1.995, 3.974, 7.413], [-3.982, 7.965, 9.457], [-3.982, 11.947, 9.457], [0.0, 0.0, 9.457], [0.0, 3.982, 9.457], [0.0, 7.965, 9.457], [-1.991, 9.956, 9.457], [-5.974, 9.956, 9.457], [1.991, 1.991, 9.457], [1.991, 5.974, 9.457], [-1.991, 5.974, 9.457], [-2.023, 9.922, 11.42], [-6.003, 9.904, 11.4], [2.0, 1.967, 11.37], [1.981, 5.954, 11.377], [-2.012, 5.955, 11.394], [-3.986, 9.946, 11.472], [-3.973, 13.943, 11.426], [0.029, 2.027, 11.427], [0.018, 5.986, 11.432], [-3.972, 5.997, 11.483], [-1.992, 7.99, 11.467], [-1.998, 11.96, 11.475], [-5.969, 11.976, 11.452], [2.021, 4.021, 11.424], [-1.993, 4.014, 11.433], [-3.999, 7.947, 13.496], [-4.041, 11.878, 13.474], [-7.933, 12.012, 13.367], [0.022, 3.991, 13.351], [0.029, 7.954, 13.4], [-2.052, 9.936, 13.517], [-6.049, 9.96, 13.472], [2.025, 2.064, 13.446], [2.018, 5.996, 13.44], [-1.937, 5.975, 13.465], [-1.872, 9.8, 15.5], [-6.139, 9.898, 15.406], [-5.95, 14.083, 15.354], [2.053, 5.955, 15.387], [-1.832, 5.896, 15.407], [-4.289, 10.0, 15.614], [-4.008, 14.52, 15.521], [-0.033, 1.82, 15.501], [0.145, 6.296, 15.52], [0.035, 9.661, 15.531], [-2.105, 7.856, 15.557], [-2.341, 11.993, 15.575], [-5.796, 12.255, 15.58], [1.652, 4.048, 15.508], [-1.567, 4.033, 15.502], [0.942, 16.248, 17.676], [-0.955, 14.286, 17.686], [1.526, 13.659, 17.87], [-0.49, 11.649, 17.805], [2.126, 11.116, 17.668], [4.683, 10.337, 17.618], [0.182, 9.095, 17.648], [2.745, 8.248, 17.602], [5.514, 7.745, 17.614], [3.624, 5.698, 17.599], [-1.819, 16.768, 17.64], [-3.828, 14.885, 17.618], [-0.666, 15.857, 19.762], [-2.678, 13.863, 19.743], [-0.038, 13.173, 19.848], [1.962, 15.198, 19.823], [0.666, 10.518, 19.76], [3.272, 9.84, 19.74], [2.679, 12.52, 19.821], [1.297, 7.856, 19.709], [3.977, 7.224, 19.697], [5.962, 9.218, 19.718], [-3.361, 16.475, 19.718], [-1.361, 18.486, 19.712], [0.857, 16.29, 21.886], [-1.134, 14.299, 21.886], [1.521, 13.635, 21.886], [-0.47, 11.644, 21.886], [2.185, 10.98, 21.886], [4.84, 10.316, 21.886], [0.193, 8.989, 21.886], [2.848, 8.325, 21.886], [5.503, 7.661, 21.886], [3.512, 5.67, 21.886], [-1.798, 16.954, 21.886], [-3.789, 14.962, 21.886], [-0.692, 15.847, 24.042], [-2.683, 13.856, 24.042], [-0.028, 13.192, 24.042], [1.963, 15.184, 24.042], [0.636, 10.538, 24.042], [3.291, 9.874, 24.042], [2.627, 12.529, 24.042], [1.3, 7.882, 24.042], [3.954, 7.219, 24.042], [5.946, 9.21, 24.042], [-3.347, 16.511, 24.042], [-1.355, 18.502, 24.042]]}, "run_times": ["search of a film's placings with PET-MAD (123 atoms): 154 s on 16 vCPUs (AMD EPYC).", "r²SCAN+rVV10 relaxation of a slab, 5 runs (48 to 123 atoms): 57 to 501 s each on 16 vCPUs (AMD EPYC, Intel Xeon).", "r²SCAN+rVV10 levels of a slab (123 atoms): 76 s on 16 vCPUs (AMD EPYC)."]}